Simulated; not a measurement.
{"formula": "CuAuGa2O4", "space_group": "P-6m2", "property": "surface energy and band edges", "of": {"face": "(1 0 -1 2)", "terminations": ["Au (out of AuO), with half a plane of O at 0.84 Å, Ga at 2.02 Å, Au (out of AuO) at 2.37 Å and 2 O at 3.21 Å beneath it as cut", "O (out of AuO), with Ga at 0.39 Å, CuO at 0.76 Å, half a plane of O at 1.48 Å, O (out of AuO) at 2.37 Å and Ga at 2.67 Å beneath it as cut"]}, "method": {"name": "r²SCAN on a slab", "program": "dft"}, "notes": ["The cut isn't flat, but goes round some atoms.", "The slab's two sides differ, so its energy and stress are their means, and any pair of numbers is in the order of the terminations.", "The slab is bare and stoichiometric. A learned potential (PET-OMat) chose its cut.", "The values leave out spin–orbit coupling.", "The remaining notes are on the crystal's structure and ground state.", "r²SCAN binds monovalent Cu in oxides too weakly against divalent Cu and the metal, by about 0.1 eV for each Cu atom in our test against measurement. So it makes Cu₂O unstable against CuO and Cu, though the real one is stable.", "r²SCAN puts Cu's and Ag's filled d levels too high, so such a compound's gap is typically 0.8 to 1.5 eV too narrow, and can close."], "caution": "Some of these results are doubtful; see the notes after them.", "structure": {"cell": {"a": 2.986, "c": 11.879}, "sites": [["Cu", "1a", 0, 0, 0], ["Au", "1d", "1/3", "2/3", 0.5], ["Ga", "2i", "2/3", "1/3", 0.2402], ["O", "2g", 0, 0, 0.1556], ["O", "2h", "1/3", "2/3", 0.3236]], "relaxed_in": "r²SCAN", "starting_structure": "a calculated one from the Open Quantum Materials Database", "slab": {"atoms": 64, "thickness_A": 19.0, "surface_cell": {"a": 2.99, "b": 12.96, "gamma": 90.0}}}, "values": {"mean_surface_energy_J_per_m2": null, "ionisation_energy_eV": null, "electron_affinity_eV": null}, "ground_state": {"method": "r²SCAN", "program": "dft", "energy_above_hull_meV_per_atom": 77, "magnetic_order": "none"}, "notes_on_the_results": {"notes": ["As cut, the slab seems to have an electric field inside, from a polar cut or from charge that passes between its sides, and it wasn't relaxed. Another termination of this face needn't have one. Such a field tilts a slab's levels, and makes its energy depend on its thickness. So its figures are unreliable, and none is given as a value.", "The cut breaks 10.3 Ga–O (1.99 Å) and 5.2 Au–O (2.10 Å) bonds per nm², besides 5.2 Au–Au (2.99 Å) contacts, for the two new faces together."], "on_the_method": {"known_error": "None applies, since it gives no value."}}, "run_times": {"this_property": ["The learned potential PET-OMat, first guess at the structure, which DFT may not use (8 atoms): 10 s on 4 vCPUs (AMD EPYC).", "The learned potential PET-OMat, screening and relaxations of candidate slabs, 5 runs (at most 128 atoms): from 72 s (1 face) to 5.0 min (13 faces) on 16 vCPUs, summing to 12 min.", "r²SCAN single point, 18 runs: from 24 s (48 atoms, 30 k-points, cell with vacuum) to 8.9 min (128 atoms, 50 k-points, cell with vacuum) on 16 vCPUs, summing to 52 min.", "r²SCAN single point, 12 runs: from 26 s (8 atoms, 414 k-points) to 5.8 min (8 atoms, 2,907 k-points) on 4 vCPUs (Intel Xeon), summing to 23 min.", "r²SCAN relaxation in a fixed cell, 6 runs (cell with vacuum): from 18 s (32 atoms, 16 k-points, 4 steps) to 5.5 min (128 atoms, 8 k-points, 6 steps) on 16 vCPUs, summing to 8.8 min.", "r²SCAN single point with band energies, 3 runs (cell with vacuum): from 32 s (48 atoms, 30 k-points, bands at 27 k-points) to 15 min (128 atoms, 15 k-points, bands at 22 k-points) on 16 vCPUs, summing to 20 min.", "r²SCAN single point with band energies, 2 runs (8 atoms, bands at 1 k-point): 9 s (243 k-points) and 10 s (300 k-points) on 4 vCPUs (Intel Xeon).", "HSE06 single point with band energies (8 atoms, 243 k-points, bands at 2 k-points): 44 s on 16 vCPUs (Intel Xeon).", "HSE06 single point, 3 runs (cell with vacuum): from 58 s (32 atoms, 12 k-points) to 5.8 min (80 atoms, 6 k-points) on 16 vCPUs, summing to 11 min.", "Together these used 30 vCPU-hours.", "These runs were for 6 cuts of its faces together."]}}